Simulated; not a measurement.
{"formula": "Y2CuZn", "space_group": "Fm-3m", "property": "orbital make-up of the electronic states", "method": {"name": "r²SCAN, with Löwdin's projections of the states", "program": "our DFT code", "known_error": "In our tests on 61 crystals, our DFT code and VASP agreed within 0.05 eV on a centre and 1 point on a share nine times in ten, but another choice of orbitals often changes a share by 10 to 60% of itself, and typically moves a centre by 0.1 eV, or by 0.3 for an early metal's d and 0.7 for a metal's p."}, "notes": ["Our DFT code projects the states on free atoms' orbitals, made orthogonal by Löwdin's method, and our own script averages over energy, so counts and shares are approximate.", "A shell's centre is the mean energy of the middle 80% of its filled states, over all its element's atoms, and its marks are the means around their 10% and 90% points. Its count includes its share of the bonds, so a formally empty shell has one too.", "In our tests against measurement (in arXiv:1505.05245 and arXiv:2007.11150), r²SCAN put the d states of Zn and Cd 1.6 to 3.2 eV too high.", "Energies are from the Fermi level, and states are counted down to −12 eV, or −17 for Y 4d and Zn 3d. A shell may have gaps between its marks, so its centre is a mean and needn't be a level. Weight in a distant band can pull a mark far out, and the centre too.", "Densities of states are of both spins, and are converged to about 5%, except beside narrow peaks and in dips. Those at the Fermi level are averaged over about 0.1 eV, so beside a steep edge they take in its tail.", "The rest of the states lies in shells that aren't named, such as most elements' outer s, or in no orbital, as between the atoms. Most metals' empty p shells aren't projected on, so their neighbours' counts and shares take in part of that weight.", "The d shell of Y is wide enough to take in part of the neighbours' states, so its weight in the filled states and at the Fermi level can be too high."], "values": {"filled_shells": {"Y 4d": {"electrons_per_atom": 2.4, "centre_eV": -1.88, "lower_mark_eV": -4.3, "upper_mark_eV": -0.3}, "Cu 3d": {"electrons_per_atom": 9.7, "centre_eV": -3.07, "lower_mark_eV": -3.3, "upper_mark_eV": -2.7}, "Zn 3d": {"electrons_per_atom": 9.9, "centre_eV": -7.31, "lower_mark_eV": -7.4, "upper_mark_eV": -7.3}}, "states_at_the_fermi_level_per_eV_per_atom": 0.72, "mean_states_per_eV_per_atom_in_ranges_from_the_fermi_level": {"−1.5 to 0 eV": 0.66, "−0.3 to 0 eV": 0.62, "0 to 0.3 eV": 0.79, "0 to 1.5 eV": 0.69}, "shares_at_the_fermi_level_percent": {"Y 4d": 62, "Cu 3d": 5, "the rest": 33}, "states_at_the_fermi_level_per_eV_per_atom_of_its_element": {"Y 4d": 0.89, "Cu 3d": 0.13, "Zn 3d": 0.01}}, "structure": {"cell": {"a": 7.032}, "sites": [["Y", "8c", 0.25, 0.25, 0.25], ["Cu", "4a", 0, 0, 0], ["Zn", "4b", 0.5, 0.5, 0.5]], "relaxed_in": "r²SCAN", "starting_structure": "a calculated one from the Materials Project"}, "ground_state": {"method": "r²SCAN", "program": "our DFT code", "energy_above_hull_meV_per_atom": 23, "magnetic_order": "none"}, "notes_on_the_results": {"notes": ["Within 1.5 eV of the Fermi level the density of states, per eV and atom and averaged over about 0.1 eV, is highest (1.30) at +0.40 eV. It stays above half of that from −0.08 to +0.68 eV. Within 1.5 eV of the Fermi level it is lowest (0.14) at +1.00 eV.", "The remaining notes are on the crystal's structure and ground state.", "Another structure of this formula, one built by analogy with a form of Tb₂CuZn, in space group P4/mmm, lies 9 meV per atom below the crystal."]}, "run_times": {"this_property": ["Our DFT code, r²SCAN single point with density of states (4 atoms, 9×9×9 k-mesh, 16×16×16 k-mesh for the density of states): 11 s on 4 vCPUs (AMD EPYC)."]}}